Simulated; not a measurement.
{"formula": "Sr2Pt3AuSi4", "space_group": "P-4m2", "property": "surface energy and work function", "of": {"face": "(1 0 1)", "terminations": ["AuSi, with PtSi at 0.50 Å beneath it as cut", "2 Sr, with PtSi at 0.99 Å beneath it as cut"]}, "method": {"name": "r²SCAN on a slab", "program": "dft", "known_error": "In our r²SCAN tests, work functions were 0.2 eV too low on average and up to 0.7 (37 faces of 16 crystals), and five elements' mean surface energies within 21% of measurement; compounds' are untested."}, "notes": ["The surface stress is rough: in our test on one face of a metal, it went from 0.8 to 1.9 N/m with the mesh and the thickness.", "The cut breaks 17.0 Sr–Si (3.26 to 3.30 Å), 10.6 Sr–Pt (3.31 to 3.34 Å), 6.4 Pt–Si (2.47 to 2.54 Å), 6.4 Sr–Au (3.34 Å), 4.3 Pt–Au (3.07 Å) and 2.1 Au–Si (2.54 Å) bonds per nm², for the two new faces together.", "The slab's two sides differ, so its energy and stress are their means, and any pair of numbers is in the order of the terminations.", "The slab is bare and stoichiometric. A learned potential (PET-OMat) chose its cut and starting positions, from which r²SCAN relaxed it, with its middle held. A reconstruction may have been missed, and no other thickness was tried.", "The values leave out spin–orbit coupling."], "values": {"mean_surface_energy_J_per_m2": 1.15, "work_function_eV": [4.94, 1.89], "mean_tensile_surface_stress_averaged_over_directions_N_per_m": 1.4, "outer_atoms_move_out_from_slab_middle_A": [{"Au": -0.29, "Si": -0.2}, {"Sr": -0.11}]}, "structure": {"cell": {"a": 4.336, "c": 9.931}, "sites": [["Sr", "2g", 0, 0.5, 0.2552], ["Pt", "1a", 0, 0, 0], ["Pt", "2g", 0, 0.5, 0.619], ["Au", "1b", 0.5, 0.5, 0], ["Si", "1c", 0.5, 0.5, 0.5], ["Si", "1d", 0, 0, 0.5], ["Si", "2g", 0, 0.5, 0.8671]], "relaxed_in": "r²SCAN", "starting_structure": "a calculated one from the Alexandria database", "slab": {"atoms": 30, "thickness_A": 11.9, "surface_cell": {"a": 4.34, "b": 10.84, "gamma": 90.0}}}, "ground_state": {"method": "r²SCAN", "program": "dft", "energy_above_hull_meV_per_atom": 21, "magnetic_order": "none"}, "notes_on_the_results": {"notes": ["Another cut of this face gives 1.13 J/m², as the mean of its two sides."]}, "run_times": {"this_property": ["The learned potential PET-OMat, first guess at the structure, which DFT may not use (10 atoms): 8 s on 4 vCPUs (Intel Xeon).", "The learned potential PET-OMat, screening and relaxations of candidate slabs, 3 runs (at most 112 atoms): from 37 s (1 face) to 5.5 min (13 faces) on 16 vCPUs, summing to 6.9 min.", "r²SCAN relaxation in a fixed cell, 5 runs (cell with vacuum): from 29 s (40 atoms, 36 k-points, 5 steps) to 75 s (40 atoms, 45 k-points, 4 steps) on 16 vCPUs (AMD EPYC), summing to 4.0 min.", "r²SCAN single point, 9 runs: from 19 s (10 atoms, 1,105 k-points) to 61 s (40 atoms, 91 k-points, cell with vacuum) on 16 vCPUs, summing to 5.0 min.", "Together these used 4.2 vCPU-hours.", "These runs were for 5 cuts of its faces together."]}}